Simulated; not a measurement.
{"subject": "Diffusion of one Bi adatom on bare monoclinic HfO₂(-111)", "series": ["Adatoms on bare monoclinic HfO₂(-111), in which the adatom changes", "Bi adatoms on bare faces of compounds and semiconductors, in which the substrate changes"], "substrate": "The cell has Hf₃₆O₇₂ and one adatom, in 11.87 × 12.09 Å at 114°, and is 24.3 Å high. The slab was cut from the bulk crystal, with 3 trilayers, of which the lowest is held. Its back is bare. Its lattice constants are r²SCAN+rVV10's. The clean slab was relaxed in each semilocal method, also from one random shake, which found nothing lower by over 0.02 eV.", "method": {"r²SCAN+rVV10": "Plane-wave PAW in the DFT code, with a cutoff of 570 eV (the middle of a smooth one), 2 × 2 k-points centred on Γ, Gaussian smearing of 0.01 eV extrapolated to zero, and a dipole correction. Spin is collinear, with a free moment. Each site and saddle is converged to 0.03 eV/Å on DFT's own forces, and each saddle's DFT curvature along its path is negative or nearly zero, unless a doubt says otherwise. Forces had an SCF tolerance of 1e-6 eV an atom, which is looser than the default. Each energy had the default, and the program's search for lower electronic states.", "rev-vdW-DF2": "Converged in the same way in the same cell, with a cutoff of 510 eV. r²SCAN+rVV10's points didn't give its barriers, so it had a search of its own, from those paths.", "PBEsol": "Converged in the same way in the same cell, with a cutoff of 510 eV. r²SCAN+rVV10's points didn't give its barriers, so it had a search of its own, from those paths.", "HSE06+D3(BJ)": "Single points on r²SCAN+rVV10's structures, at 510 eV, with the search for lower electronic states. D3 has its published weights, under which its coefficients can jump along a path, so the barriers are HSE06's without it. Only each route's highest saddle was repeated.", "search": "The learned potential PET-MAD-S v1.6.0, corrected to this case's 240 r²SCAN+rVV10 points, proposed the structures. From 31 unlike places it found 14 sites and traced 50 paths between sites. Exchange with the surface's atoms isn't covered. Every energy here is DFT's, but which sites a saddle joins, and the stability of each point in other directions, rest on that corrected potential. Routes that stop at a minimum beneath the surface weren't sought.", "left_out": "The energies have no zero-point or thermal part, and no spin–orbit coupling. The cell is neutral, and the surface has no defects but those named."}, "known_errors": ["Against 87 measured barriers on flat faces, mostly of metals, r²SCAN+rVV10's median error is 26% (0.08 eV), more often too high than too low, which misses our mark of 20%. Between cases that share an adatom or a substrate and differ by over 0.1 eV, it has the right order in 169 of 186 pairs, with a mean error of 47% of the mean difference. The measurements have errors too, and those of different laboratories sometimes differ severalfold. Only 9 of them aren't on metals (Ge(001), Si(001), TiO2(110), graphene), and there the median error is 31% (0.09 eV), or 26% in PBEsol.", "Against 26 measured adsorption energies of metal atoms, nearly all on metals, r²SCAN+rVV10's median error is 26% (0.53 eV; always guessing the measured median gives 15%), and it binds too strongly in 21. That misses our mark of 10%.", "A harder search from other starts, begun on another potential, was made for 19 random cases of this sort (4 slower ones, on the less symmetric faces above all, had not ended, and may do worse). It changed 1 of 18 barriers by over 0.03 eV (+0.12 eV), and 3 more had a value in only one of the searches. Rearranged structures are only met by chance, and it met one over 0.1 eV below the usual search's lowest in 4 of those cases. In one its lowest site was 0.1 eV (3%) lower.", "Thicker or wider slabs of this sort weren't tried with an adatom."], "meanings": "An adsorption energy is from the clean slab and the free atom, and is negative where the atom binds. A barrier for hopping is the highest saddle on the lowest route that was found from the adatom's lowest site to a copy of it, less that site's energy. A structure counts as rearranged, and not as a site, if an atom of the slab has left its place, or if the adatom lies over 2 Å below where it would touch the slab from above (by covalent radii).", "doubts": ["Some of these results are doubtful; see the notes after them."], "energies_eV": {"barrier for hopping, in the easiest direction": {"r²SCAN+rVV10": 0.541, "HSE06": 0.545}, "barrier for hopping, in any other direction": {"r²SCAN+rVV10": 0.568, "HSE06": 0.613}, "adsorption energy": {"r²SCAN+rVV10": -0.958, "rev-vdW-DF2": -1.069, "PBEsol": -1.104, "HSE06+D3(BJ)": -1.174}}, "not_found": ["rev-vdW-DF2 has no barrier for hopping in the easiest direction, as its search ended with no route whose site and highest saddle it had both matched to converged ones.", "PBEsol has no barrier for hopping in the easiest direction, as its search ended with no route whose site and highest saddle it had both matched to converged ones."], "agreement_between_methods": ["The barrier for hopping spans 0.004 eV among these 2 methods, or 1% of their mean size.", "The adsorption energy spans 0.216 eV among these 4 methods, or 20% of their mean size.", "In r²SCAN+rVV10 and HSE06 the saddle that is given here for another direction is the lower one, so there it gives the easiest direction's barrier.", "They agree on the sign of each energy that more than one of them gives."], "rates_per_second": {"about": "At 25, 100, 250 and 400 °C, for crossing one copy of that saddle from the site that its barrier counts from, by transition-state theory with no tunnelling or recrossing. Every method takes r²SCAN+rVV10's prefactors, which treat the adatom alone, on a held slab, as a quantum harmonic oscillator. The prefactors haven't been checked against measurements, and an error of 0.1 eV in a barrier changes a rate 49-fold at 25 °C and 5.6-fold at 400 °C.", "hopping, in the easiest direction": {"prefactor": "1.3e12, 1.3e12, 1.3e12, 1.3e12 (from vibrations of 0.9, 2.0 and 3.5 THz at the site, and 1.7 and 2.9 THz across the saddle)", "r²SCAN+rVV10": "9.0e2, 6.2e4, 7.7e6, 1.1e8", "HSE06": "7.7e2, 5.5e4, 7.0e6, 1.0e8", "fastest_over_slowest": "1.2, 1.1, 1.1, 1.1"}, "hopping, in any other direction": {"prefactor": "1.2e13, 1.2e13, 1.2e13, 1.2e13 (from vibrations of 0.9, 2.0 and 3.5 THz at the site, and 0.5 and 1.1 THz across the saddle)", "r²SCAN+rVV10": "3.1e3, 2.6e5, 4.1e7, 6.9e8", "HSE06": "5.4e2, 6.5e4, 1.5e7, 3.2e8", "fastest_over_slowest": "5.8, 4.1, 2.7, 2.2"}}, "routes_in_r²SCAN+rVV10": {"barrier for hopping, in the easiest direction": "On the corrected potential the route has 5 moves, of 2.4, 1.5, 1.9, 2.1 and 2.3 Å, and advances by (6.3, 3.7) Å.", "barrier for hopping, in any other direction": "On the corrected potential the route has 7 moves, of 1.2, 0.4, 2.0, 0.3, 0.9, 2.1 and 2.3 Å, and advances by (0.7, 7.4) Å."}, "sites_and_saddles_in_r²SCAN+rVV10": {"lowest site": {"nearest_neighbours_A": "1 O at 2.22, 1 Hf at 3.18, 1 O at 3.20, 1 O at 3.55, 1 O at 3.56, 1 Hf at 3.63, 1 O at 3.63, 1 Hf at 3.80", "height_over_the_clean_slab's_outermost_atom_A": 1.43, "most_displaced_atom_of_the_slab": "O, by 0.37 Å", "adatom's_Bader_charge_e": 0.14, "adatom's_Hirshfeld_moment_muB": 0.82, "cell's_moment_muB": 1.0, "highest_filled_and_lowest_empty_level_at_the_sampled_k_points_from_the_vacuum_eV": {"r²SCAN+rVV10": [-4.63, -3.44], "HSE06+D3(BJ)": [-4.89, -3.22]}, "atoms_around_the_adatom_A": "Bi 0.00 0.00 0.00; O -0.98 -1.42 -1.39; Hf 0.62 1.49 -2.74; O -1.40 0.93 -2.72; O 2.64 1.11 -2.09; O 1.04 -0.48 -3.37; Hf -2.63 -0.67 -2.40; O 1.88 -2.48 -1.88; Hf 0.08 -2.42 -2.93; O -0.52 3.27 -2.48; Hf 3.10 -0.92 -2.59"}, "saddle of the hop in the easiest direction": {"energy_over_the_lowest_site_eV": 0.568, "nearest_neighbours_A": "1 O at 2.51, 1 O at 2.77, 1 Hf at 2.96, 1 O at 3.22, 1 O at 3.34, 1 Hf at 3.35", "height_over_the_clean_slab's_outermost_atom_A": 1.21, "most_displaced_atom_of_the_slab": "O, by 0.32 Å", "adatom's_Bader_charge_e": 0.15, "adatom's_Hirshfeld_moment_muB": 0.7, "cell's_moment_muB": 1.0, "highest_filled_and_lowest_empty_level_at_the_sampled_k_points_from_the_vacuum_eV": {"r²SCAN+rVV10": [-4.89, -3.49], "HSE06+D3(BJ)": [-5.1, -3.27]}, "adatom's_rough_share_of_the_motion_along_the_path": 0.82, "atoms_around_the_adatom_A": "Bi 0.00 0.00 0.00; O 1.57 0.96 -1.70; O -1.94 -1.59 -1.17; Hf -0.41 1.36 -2.60; O 0.08 -0.64 -3.15; O 0.90 -2.73 -1.71; Hf 2.11 -1.15 -2.34; O -2.39 0.79 -2.46; Hf -0.94 -2.57 -2.67; O -1.53 3.13 -2.32"}, "saddle of the hop in another direction": {"energy_over_the_lowest_site_eV": 0.541, "nearest_neighbours_A": "1 O at 3.32, 1 O at 3.44, 1 Hf at 3.61, 1 O at 3.64, 1 O at 3.87, 1 Hf at 4.06, 1 O at 4.22, 1 Hf at 4.28", "height_over_the_clean_slab's_outermost_atom_A": 2.03, "most_displaced_atom_of_the_slab": "O, by 0.12 Å", "adatom's_Bader_charge_e": 0.08, "adatom's_Hirshfeld_moment_muB": 2.59, "cell's_moment_muB": 3.0, "highest_filled_and_lowest_empty_level_at_the_sampled_k_points_from_the_vacuum_eV": {"r²SCAN+rVV10": [-5.31, -3.55], "HSE06+D3(BJ)": [-5.57, -3.46]}, "adatom's_rough_share_of_the_motion_along_the_path": 0.99, "atoms_around_the_adatom_A": "Bi 0.00 0.00 0.00; O 0.33 0.30 -3.29; O 0.45 2.74 -2.03; Hf -1.69 -0.28 -3.18; O -0.44 -2.03 -2.98; O -2.27 1.78 -2.58; Hf 1.47 -1.51 -3.48"}, "other site 1": {"energy_over_the_lowest_site_eV": 0.041, "nearest_neighbours_A": "1 O at 2.25, 1 O at 2.76, 1 Hf at 3.23, 1 Hf at 3.26, 1 O at 3.42, 1 O at 3.43, 1 Hf at 3.46", "height_over_the_clean_slab's_outermost_atom_A": 1.16, "most_displaced_atom_of_the_slab": "O, by 0.46 Å", "adatom's_Bader_charge_e": 0.14, "adatom's_Hirshfeld_moment_muB": 0.66, "cell's_moment_muB": 1.0, "highest_filled_and_lowest_empty_level_at_the_sampled_k_points_from_the_vacuum_eV": {"r²SCAN+rVV10": [-4.74, -3.56]}, "atoms_around_the_adatom_A": "Bi 0.00 0.00 0.00; O 0.01 1.94 -1.15; O -0.14 -0.24 -2.75; Hf -2.10 -0.85 -2.30; Hf 1.23 1.32 -2.72; O -0.83 -2.58 -2.09; O -2.68 1.26 -1.74; Hf 1.08 -2.05 -2.56; O 3.03 1.30 -1.65; Hf -1.49 3.06 -2.12; O 2.32 -0.51 -3.31"}}, "in_the_other_searches": {"rev-vdW-DF2": {"lowest site": {"nearest_neighbours_A": "1 O at 2.24, 1 Hf at 3.19, 1 O at 3.22, 1 O at 3.53, 1 O at 3.58, 1 O at 3.63, 1 Hf at 3.65, 1 Hf at 3.82", "size_of_the_adatom's_moment_muB": 0.8}}, "PBEsol": {"lowest site": {"nearest_neighbours_A": "1 O at 2.25, 1 O at 2.71, 1 Hf at 3.19, 1 Hf at 3.23, 1 O at 3.36, 1 Hf at 3.40", "size_of_the_adatom's_moment_muB": 0.63}}}, "clean_surface": {"band_edges_on_a_Γ_centred_2x2_mesh_from_the_vacuum_eV": {"r²SCAN+rVV10": [-6.84, -2.36], "HSE06+D3(BJ)": [-7.53, -1.91]}, "the_same_at_the_k_points_of_the_adatom's_runs,_which_can_miss_the_edges": {"r²SCAN+rVV10": [-6.84, -2.36], "HSE06+D3(BJ)": [-7.53, -1.91]}}, "free_atom": {"moment_muB": {"r²SCAN+rVV10": 3.0, "rev-vdW-DF2": 3.0, "PBEsol": 3.0, "HSE06+D3(BJ)": 3.0}}, "notes_on_the_results": {"doubts": ["The search in r²SCAN+rVV10 ended with a site or path that DFT hadn't converged and that might change a barrier.", "In r²SCAN+rVV10 the routes are those of an earlier round of the search. The last round's corrected potential lost one of them, or put its site or top at a point that DFT hadn't converged, within 0.1 eV.", "In r²SCAN+rVV10 and HSE06+D3(BJ) the spin differs between a site and its saddle. The barrier assumes that it changes freely, and a crossing of the two states elsewhere on the path could lie higher."]}, "run_times": ["r²SCAN+rVV10 relaxation of a clean slab (108 atoms): 314 s on 16 vCPUs (AMD EPYC).", "search for sites and paths on the learned potential PET-MAD-S v1.6.0 (109 atoms): 3,689 s on 16 vCPUs (AMD EPYC).", "r²SCAN+rVV10 single points that steer the search in the DFT code, 29 runs (109 atoms): 343 to 1,367 s each on 16 vCPUs (AMD EPYC, AMD EPYC 9755, Intel Xeon, Intel Xeon 6975P-C).", "search for sites and paths on the learned potential PET-MAD-S v1.6.0, corrected to the DFT points so far, 14 runs (109 atoms): 4,444 to 14,627 s each on 16 vCPUs (AMD EPYC, Intel Xeon).", "r²SCAN+rVV10 points that settle a minimum, and its search for lower states, in the DFT code (109 atoms): 832 s on 16 vCPUs (AMD EPYC).", "r²SCAN+rVV10 points that settle a saddle, and its search for lower states, in the DFT code, 5 runs (109 atoms): 1,042 to 4,297 s each on 16 vCPUs (Intel Xeon).", "r²SCAN+rVV10 single points that steer the search in the DFT code, 26 runs (109 atoms): 17 to 46 s each on one H100.", "r²SCAN+rVV10 points that settle a saddle, and its search for lower states, in the DFT code, 16 runs (109 atoms): 54 to 195 s each on one H100.", "r²SCAN+rVV10 points that settle a minimum, and its search for lower states, in the DFT code (109 atoms): 82 s on one H100.", "r²SCAN+rVV10 single point of a clean slab, with the search for lower states, in the DFT code (108 atoms): 227 s on 16 vCPUs (AMD EPYC).", "r²SCAN+rVV10 states of a free atom in the DFT code (1 atoms): 66 s on 8 vCPUs (AMD EPYC).", "r²SCAN+rVV10 single point of a clean slab, for its band edges, in the DFT code (108 atoms): 9 s on one H200.", "r²SCAN+rVV10 single points for the adatom's vibrations in the DFT code, 3 runs (109 atoms): 40 to 51 s each on one H100.", "rev-vdW-DF2 relaxation of a clean slab, 2 runs (108 atoms): 100 to 185 s each on 16 vCPUs (AMD EPYC, Intel Xeon 6975P-C).", "rev-vdW-DF2 single point of a clean slab, with the search for lower states, in the DFT code (108 atoms): 292 s on 16 vCPUs (Intel Xeon).", "rev-vdW-DF2 states of a free atom in the DFT code (1 atoms): 38 s on 8 vCPUs (AMD EPYC).", "rev-vdW-DF2 points that settle a minimum, and its search for lower states, in the DFT code, 2 runs (109 atoms): 39 to 60 s each on one H100.", "rev-vdW-DF2 points that settle a saddle, and its search for lower states, in the DFT code, 2 runs (109 atoms): 49 to 143 s each on one H100.", "rev-vdW-DF2 single points that steer the search in the DFT code, 12 runs (109 atoms): 21 to 25 s each on one H100.", "PBEsol relaxation of a clean slab, 2 runs (108 atoms): 100 to 491 s each on 16 vCPUs (Intel Xeon, Intel Xeon 6975P-C).", "PBEsol single point of a clean slab, with the search for lower states, in the DFT code (108 atoms): 836 s on 16 vCPUs (Intel Xeon).", "PBEsol states of a free atom in the DFT code (1 atoms): 16 s on 8 vCPUs (AMD EPYC).", "PBEsol points that settle a minimum, and its search for lower states, in the DFT code, 2 runs (109 atoms): 41 to 61 s each on one H100.", "PBEsol points that settle a saddle, and its search for lower states, in the DFT code, 2 runs (109 atoms): 62 to 89 s each on one H100.", "PBEsol single points that steer the search in the DFT code, 12 runs (109 atoms): 19 to 32 s each on one H100.", "HSE06+D3(BJ) single point of a clean slab, with the search for lower states, in the DFT code (108 atoms): 1,748 s on 32 vCPUs (AMD EPYC).", "HSE06+D3(BJ) states of a free atom in the DFT code (1 atoms): 33 s on 8 vCPUs (AMD EPYC).", "HSE06+D3(BJ) single point of a clean slab, for its band edges, in the DFT code (108 atoms): 179 s on 32 vCPUs (AMD EPYC).", "HSE06+D3(BJ) single points, with the search for lower states, in the DFT code (109 atoms): 221 s on one H100."]}